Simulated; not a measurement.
{"formula": "In5Te", "space_group": "Cm", "property": "phonon-limited electrical resistivity", "method": {"name": "An attempt at harmonic phonons and their coupling to the electrons by linear response in PBEsol, with spin–orbit coupling", "program": "dft", "known_error": "In our tests on 16 heavy metals it gave 0.6 to 1.3 times the measured resistivities, and typically 0.85 times."}, "notes": ["It's in PBEsol since we don't run r²SCAN's linear response with spin–orbit coupling."], "caution": "The crystal's structure or ground state is in some doubt; see the notes after the results.", "values": {"resistivity_300K_microohm_cm": null}, "structure": {"cell": {"a": 12.706, "b": 4.119, "c": 8.027, "beta": 123.53}, "sites": [["In", "2a", 0, 0, 0], ["In", "2a", 0.1116, 0, 0.7531], ["In", "2a", 0.3175, 0, 0.6595], ["In", "2a", 0.4592, 0, 0.4132], ["In", "2a", 0.7849, 0, 1.0691], ["Te", "2a", 0.6641, 0, 0.3203]], "relaxed_in": "r²SCAN", "starting_structure": "a calculated one from the Alexandria database"}, "ground_state": {"method": "r²SCAN", "program": "dft", "energy_above_hull_meV_per_atom": 71, "magnetic_order": "none"}, "notes_on_the_results": {"notes": ["No value is given. PBEsol relaxes it to a rather different crystal.", "In PBEsol it has an imaginary harmonic phonon, of 1.1i meV at q = (0, 0.33, 0.5) in the reciprocal axes of the cell that is given, which is small enough to be an error of the meshes or the functional. In that phonon, In has 99% of the atoms' mean square displacement. That displacement is 52% along b and 48% in the plane of a and c. Of the mean square motion between In and its nearest neighbours (Te and In), 4% is along the bonds and the rest across them. No larger mesh was tried, by our limits on a calculation's memory and time.", "The run wasn't on the structure given, but on the one to which it relaxes again in PBEsol without spin–orbit coupling.", "The remaining notes are on the crystal's structure and ground state.", "The crystal's relaxation moved far from the starting structure."]}, "run_times": {"this_property": ["PBEsol single point, 2 runs (6 atoms): 6 s (60 k-points) and 30 s (576 k-points) on 4 vCPUs.", "PBEsol relaxation, 2 runs (6 atoms): 19 s (240 k-points, 5 steps) and 37 s (225 k-points, 13 steps) on 4 vCPUs (AMD EPYC).", "PBEsol relaxation (6 atoms, 576 k-points, 8 steps): 23 s on 16 vCPUs (Intel Xeon).", "PBEsol+SOC DFPT electron–phonon coupling with its ground state, Boltzmann resistivity and Eliashberg equations, completed despite an imaginary phonon (6 atoms, 324 k-points, 12-point q-mesh, 6,144-point fine k- and q-mesh): 2.8 h on 60 vCPUs (AMD EPYC).", "Together these used 166 vCPU-hours."]}}